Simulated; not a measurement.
{"formula": "PdAuZnGa", "space_group": "F-43m", "property": "relaxed structure and formation energy", "method": {"name": "r²SCAN", "program": "dft", "known_error": "On alloys and other crystals with few anions or none in our tests, it missed measured formation enthalpies by 0.05 eV per atom and volumes by 1.5% on average. Its competing phases and elements may have used any of our builds. Put on one zero, their energies agreed within 0.13 meV per atom in nine of ten, but about one magnetic run in fifty ended in another state."}, "notes": ["A learned potential took the relaxation's first steps, and DFT finished it. No distortion of lower symmetry was looked for, except any that an order of spins or orbitals brings, so the crystal may be unstable against one.", "The values with spin–orbit coupling rest on a further run, with no atom moved. All the others leave it out.", "The hull is built from a list of measured and predicted phases of these elements, in the same method. Most of those were relaxed by a learned potential and then loosely by DFT, which in a few left the potential's cell as it was.", "In our tests the cohesive energies of 22 transition metals missed by 0.4 eV per atom on average, and a compound carries its elements' errors in proportion.", "The states at the Fermi level are averaged over about 0.1 eV.", "The formation energy is relative to fcc Pd (ferromagnetic in r²SCAN, unlike the real metal; the moments lower that metal by about 10 meV per Pd atom), fcc Au, hcp Zn and α-Ga.", "Our list of phases has no other structure of this formula, so none was compared."], "values": {"formation_energy_eV_per_atom": -0.357, "energy_above_hull_meV_per_atom": 87, "cohesive_energy_eV_per_atom": 3.32, "band_gap_eV": 0.0, "states_at_fermi_level_per_eV_per_atom": 0.28, "unenhanced_sommerfeld_coefficient_mJ_per_K2_per_mol_of_atoms": 0.67, "density_g_per_cm3": 12.09, "volume_Å3_per_atom": 15.06, "magnetic_order": "none", "formation_energy_with_spin_orbit_eV_per_atom": -0.363, "band_gap_with_spin_orbit_eV": 0.0, "states_at_fermi_level_with_spin_orbit_per_eV_per_atom": 0.29, "dimensions_of_bonding": 3, "is_polar": false, "nearest_neighbours_Å": {"Au–Zn": 2.69, "Pd–Ga": 2.69}, "neighbours": {"Pd": "4 Ga at 2.69 Å, 4 Zn at 2.69 Å and 6 Au at 3.11 Å", "Au": "4 Zn at 2.69 Å, 4 Ga at 2.69 Å and 6 Pd at 3.11 Å", "Zn": "4 Au at 2.69 Å, 4 Pd at 2.69 Å and 6 Ga at 3.11 Å", "Ga": "4 Pd at 2.69 Å, 4 Au at 2.69 Å and 6 Zn at 3.11 Å"}, "lowest_mixture_of_other_formulas": [{"formula": "PdGa", "space_group": "P2_13", "share_of_atoms": 0.5, "formation_energy_eV_per_atom": -0.656, "structure_is_from": "the Materials Project"}, {"formula": "AuZn", "space_group": "P2_13", "share_of_atoms": 0.5, "formation_energy_eV_per_atom": -0.232, "structure_is_by_analogy": true}], "energy_above_that_mixture_meV_per_atom": 87}, "structure": {"cell": {"a": 6.222}, "sites": [["Pd", "4a", 0, 0, 0], ["Au", "4b", 0.5, 0.5, 0.5], ["Zn", "4c", 0.25, 0.25, 0.25], ["Ga", "4d", 0.75, 0.75, 0.75]], "relaxed_in": "r²SCAN", "before_relaxation": {"source": "a calculated one from the Alexandria database", "space_group": "F-43m", "cell": {"a": 6.301}, "sites": [["Pd", "4a", 0, 0, 0], ["Au", "4b", 0.5, 0.5, 0.5], ["Zn", "4c", 0.25, 0.25, 0.25], ["Ga", "4d", 0.75, 0.75, 0.75]]}}, "notes_on_the_results": {"notes": ["The AuZn in the mixture lies 10 meV per atom below a measured form, which is in space group Pm-3m (COD 1510322).", "No lower state came from starting with parallel spins."]}, "run_times": {"relaxation_and_ground_state": ["The learned potential PET-MAD, first guess at the structure, which DFT may not use (4 atoms): 13 s on 4 vCPUs (Intel Xeon).", "r²SCAN single point, 4 runs (4 atoms): from 6 s (6×6×6 k-mesh, spin-polarised) to 8 s (8×8×8 k-mesh, spin-polarised, light settings) on 4 vCPUs (AMD EPYC), summing to 26 s.", "r²SCAN relaxation, 2 runs (4 atoms): 9 s (9×9×9 k-mesh, 5 steps) and 22 s (15×15×15 k-mesh, 4 steps) on 4 vCPUs (AMD EPYC).", "r²SCAN single point with band energies (4 atoms, 9×9×9 k-mesh, bands at 132 k-points): 10 s on 4 vCPUs (AMD EPYC).", "r²SCAN single point with density of states (4 atoms, 13×13×13 k-mesh): 11 s on 4 vCPUs (AMD EPYC).", "r²SCAN+SOC single point with density of states (4 atoms, 13×13×13 k-mesh): 10 s on 16 vCPUs (AMD EPYC).", "Together these used 8.7 vCPU-minutes."]}}